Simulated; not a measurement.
{"formula": "BaSF6", "space_group": "C2", "property": "piezoelectric response", "method": {"name": "r²SCAN, from the Berry phases and stresses of strained cells, the Born charges and the vibrations at Γ, at 0 K", "program": "dft", "known_error": "In our tests of r²SCAN on three crystals like wurtzite, d₃₃ was 2 to 20% from the measured one, and a soft crystal's coefficients, or those whose electrons' and atoms' parts largely cancel, can be much further off."}, "notes": ["The coefficients are the independent ones of one domain, in Voigt's notation, with x along a and y in the plane of a and b. e is for a held strain, and d for a free crystal. Both change sign in the inverted crystal.", "The remaining notes are on the crystal's structure and ground state.", "The gap of a halide in r²SCAN is typically 25 to 35% too narrow, by our tests."], "caution": "Some of these results are doubtful; see the notes after them.", "structure": {"cell": {"a": 6.283, "b": 7.353, "c": 5.308, "beta": 100.02}, "sites": [["Ba", "2a", 0, 0, 0], ["S", "2b", 0, 0.5464, 0.5], ["F", "4c", 0.0593, 0.395, 0.7152], ["F", "4c", 0.1763, 0.7127, 0.8575], ["F", "4c", 0.2327, 0.0294, 0.5523]], "relaxed_in": "r²SCAN", "starting_structure": "a calculated one from the Alexandria database"}, "values": {"largest_longitudinal_e_C_per_m2": null, "largest_longitudinal_d_pC_per_N": null, "largest_shear_d_pC_per_N": null, "size_of_hydrostatic_d_pC_per_N": null, "largest_longitudinal_g_mV_m_per_N": null, "largest_thickness_coupling_k2_percent": null, "largest_shear_thickness_coupling_k2_percent": null, "largest_clamped_film_e31f_C_per_m2": null, "largest_harvesting_figure_GPa": null, "e_C_per_m2": null, "d_pC_per_N": null}, "ground_state": {"method": "r²SCAN", "program": "dft", "energy_above_hull_meV_per_atom": 119, "magnetic_order": "none"}, "notes_on_the_results": {"notes": ["No reliable coefficients were found. With the atoms free, the lowest eigenvalue of the elastic constants, which counts a shear's constant twice, is −12.0 GPa, and still −5.0 GPa with the vibrations and strains stiffened by their likely error, so in this method the structure is mechanically unstable. The lowest eigenvalue belongs to a strain in the proportions ε₄ = 0.6, ε₆ = 1, with x along a and y in the plane of a and b. What the strained cells gave in r²SCAN follows. Those numbers are for a cell that is held in this shape, and don't count as results. Elastic constants, with the atoms free and no field: C₁₁ = 65.4, C₁₂ = 29.9, C₁₃ = 26.9, C₂₂ = 47.4, C₂₃ = 20.1, C₃₃ = 34.7, C₄₄ = 10.4, C₅₅ = 18.5, C₆₆ = −0.4, C₁₅ = 9.3, C₂₅ = −1.8, C₃₅ = 6.9 and C₄₆ = −9.6 GPa. Piezoelectric stress coefficients, with x along a and y in the plane of a and b: e₁₄ = −0.30, e₁₆ = −0.38, e₂₁ = −0.38, e₂₂ = −0.65, e₂₃ = −0.49, e₂₅ = −0.13, e₃₄ = −0.90 and e₃₆ = −1.08 C/m².", "The lowest vibration at Γ, at 26 cm⁻¹, is too near zero to tell whether the crystal would distort.", "The remaining notes are on the crystal's structure and ground state.", "The crystal's relaxation moved far from the starting structure."]}, "run_times": {"this_property": ["r²SCAN DFPT Γ-point phonons, permittivity and Born charges with their ground state (8 atoms, 81 k-points, further k-points of its own for the field's response): 27 s on 16 vCPUs (Intel Xeon).", "r²SCAN single point with Berry-phase polarisation, 9 runs (8 atoms, 5×5×5 k-mesh): 11 to 22 s each on 4 vCPUs (Intel Xeon), summing to 2.2 min.", "Together these used 16 vCPU-minutes."]}}